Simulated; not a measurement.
{"formula": "Sc2GeI2", "space_group": "R-3m", "property": "refractive index and optical absorption", "method": {"name": "r²SCAN+rVV10 by independent particles, moved to HSE06's gap, without excitons, local fields, phonons or spin–orbit coupling", "program": "dft", "known_error": "In our tests on 54 crystals with direct gaps over 1.2 eV, it missed the refractive index measured below the gap by 3% on average, while Abbe numbers were about a quarter too high, and absorption near the edge was often only half the measured."}, "notes": ["Local fields would lower the index and the absorption most for light polarised perpendicular to its layers. In our tests on four layered semiconductors, that index less the one within the layers was 0.2 to 0.6 too high, so a large birefringence may be half the real one, and a small one many times too small or of the wrong sign. If p, d or f levels of I form a band edge, spin–orbit coupling mixes them, which can shrink the spread between polarisations.", "Coordinates of k are in the reciprocal axes of the conventional cell.", "The remaining notes are on the crystal's structure and ground state.", "With spin–orbit coupling a gap in r²SCAN+rVV10 is usually too narrow, so it needn't be nearer the real one than the gap without."], "caution": "Some of these results are doubtful; see the notes after them.", "values": {"refractive_index_at_long_wavelengths": 3.39, "electronic_permittivity": 11.6, "refractive_index_at_589_nm": 2.3, "refractive_index_at_589_nm_by_polarisation": {"across c": 1.7, "along c": 3.5}, "birefringence_at_long_wavelengths": 0.669, "birefringence_at_589_nm": 1.791, "abbe_number": null, "onset_of_direct_absorption_at_1_per_μm_eV": 1.18, "onset_above_band_gap_eV": 0.77, "onset_of_direct_absorption_at_10_per_μm_eV": 1.22, "direct_absorption_at_589_nm_per_μm": 30, "efficiency_of_an_ideal_solar_cell_0.5_μm_thick_by_direct_absorption_percent": 5.7}, "structure": {"cell": {"a": 3.996, "c": 30.61}, "sites": [["Sc", "6c", 0, 0, 0.3807], ["Ge", "3a", 0, 0, 0], ["I", "6c", 0, 0, 0.2239]], "relaxed_in": "r²SCAN+rVV10", "starting_structure": "a calculated one, made by putting other elements into a structure from the Materials Project or the Crystallography Open Database and relaxing it with the learned potential PET-OMat"}, "ground_state": {"method": "r²SCAN+rVV10", "program": "dft", "energy_above_hull_meV_per_atom": 0, "magnetic_order": "none"}, "notes_on_the_results": {"notes": ["Every transition is moved up by 0.34 eV, which makes the least direct gap 1.18 eV, as in HSE06. The band gap in HSE06 is 0.41 eV, and without phonons nothing is absorbed between the two.", "The transition across r²SCAN+rVV10's least direct gap, at the zone-boundary point k = (0.5, 0, 0.5), is allowed: its Kane energy 2|p|²/m is 1.33 eV, as a mean over polarisations (2.0 across c and 0.00 along c).", "Some polarisation reaches 1 per μm at 1.18 eV, and at 1.70 eV all of them do, a spread of 0.52 eV. By axis, it is first reached at 1.18 eV across c and 1.70 eV along c.", "Up to 8 eV, the mean ε₂, smoothed by 0.1 eV, has peaks of 14 at 1.7 eV, 9.8 at 3.8 eV, 8.3 at 5.5 eV and 7.3 at 7.4 eV.", "Light of 589 nm lies above the direct gap, so the index there is the real part of a complex one, which we haven't tested and which can change fast with the wavelength. The mean index rises by 0.3752 from 656 to 486 nm, for an Abbe number of 3.5, which doesn't count, since the crystal absorbs at or near those wavelengths.", "The mean indices, the absorption, its onsets and the efficiency are from n and k averaged over the three principal polarisations, whose permittivities are the eigenvalues of the complex tensor. The electronic permittivity is the mean of those eigenvalues in the static limit, and so needn't be the mean index squared. At 589 nm the three polarisations have indices of 1.70, 1.70 and 3.50, and coefficients 4πk/λ of 35, 35 and 20 per μm. Where the polarisations differ much, a real film or powder can be far from their mean, depending on its grains' size and orientation.", "Sunlight (AM1.5G) offers 66.9 mA/cm² above the band gap of 0.41 eV, of which a film 500 nm thick on a mirror, with no reflection at its front, absorbs 40.9 by direct transitions. With only the radiative loss of a perfect absorber with that gap, a film's efficiency would be 5.7%. With so indirect a gap a real film also absorbs with a phonon's help, as silicon does, and could be far more efficient.", "Spin–orbit coupling, which is left out, narrows the band gap by 0.15 eV, but hardly changes the least direct one. A solar cell's efficiency could be far from this one.", "The onsets share the error of HSE06's gap. In our tests on 27 semiconductors to which it gave under 1 eV, HSE06 missed the measured gap by 0.2 eV on average.", "The remaining notes are on the crystal's structure and ground state.", "In r²SCAN+rVV10, a gap as narrow as this crystal's is often half the real one, or less.", "Spin–orbit coupling takes the ground state's density of states at the Fermi level from 0.00 to 0.03 per eV per atom."]}, "run_times": {"this_property": ["HSE06 single point with band energies (5 atoms, 98 k-points, bands at 2 k-points): 14 s on 16 vCPUs (Intel Xeon).", "r²SCAN+rVV10 single point with independent-particle optics (5 atoms, 338 k-points, 169-point k-mesh for the optics, 71 bands, k·p interpolation between the k-points): 35 s on 4 vCPUs (Intel Xeon).", "r²SCAN+rVV10 single point with independent-particle optics (5 atoms, 338 k-points, 1 k-point for the optics, 19 empty bands): 27 s on 4 vCPUs (Intel Xeon).", "Together these used 7.9 vCPU-minutes."]}}